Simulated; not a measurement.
{"material": "amorphous SiO₂/largely crystalline HfO₂ with an oxide layer of 75% In and 25% La", "family": "dipole layers between amorphous silica and largely crystalline hafnia", "design": {"dopant": "La", "codopant": "In", "share": 75}, "added_cations_1e14_per_cm2": {"In": 5.44, "La": 1.81}, "method": "Learned potentials made this structure. NEP89 quenched the two films, and PET-MAD relaxed them, and then, with every mass set to 25 u, melted the middle of the stack at 5000 K, held it at 3200 K for 4.5 ps, cooled it to 1400 K in 9 ps and then to 100 K, and relaxed it. r²SCAN at 500 eV (PAW, Γ point, dipole correction) then relaxed it for up to 12 steps, towards 0.12 eV/Å. Atoms tagged 0 stayed where the potentials put them, and those tagged 2 moved as one body. The undoped stacks' and crystalline oxides' values were calculated beforehand in the DFT code, with the same PAW files. A threshold shift is the vacuum step of a blank, which is the same stack with a layer of HfO₂, less this stack's.", "check_against_measurements": "This method missed its check: for six elements, differences between mean shifts were 0.32 V off, where 0.25 was allowed and predicting no change gives 0.44. That supports a large change's direction, and not its size. The other quantities are unchecked. No measured shift was compared for In.", "limits": "There is no silicon channel, gate metal or fixed charge, and the layer was put at the interface by hand. The potentials have no explicit long-range electrostatics. PET-MAD's energies favour large dipoles more than r²SCAN's do, so it probably exaggerates differences between layers. The slab's free faces can set its gap. The melt's height is fixed by an assumed volume for each oxide, which the added thickness mostly repeats.", "note": "This is one small glass. Its step scatters from glass to glass by 0.6 to 1.2 V, depending on the layer, so only the mean of many is a prediction. A state's shares are as the DFT code divides it among the atoms, and another division would give other shares.", "zero_of_the_shifts": "The blank only adds HfO₂ to HfO₂, which should shift nothing, yet its vacuum step lies 0.26 ± 0.05 V from that of the stack with no layer, for an unknown cause. So the zero of these shifts is unsure by about that much, and those from the blank were mostly more negative than the measured ones. This layer's mean shift is negative from the blank and positive from the stack with no layer, so the calculation doesn't show which way it moves a threshold.", "threshold_shift_of_all_cells_V": {"mean": -0.252, "standard_error": 0.069, "cells": 127, "mean_from_the_stack_with_no_layer": 0.016}, "r2SCAN": {"vacuum_step_hafnia_less_silica_eV": -1.188, "slab_gap_eV": 3.347, "highest_filled_state_shares": {"O": 0.95, "Si": 0.04, "Hf": 0.0, "In": 0.01, "La": 0.0}, "lowest_empty_state_shares": {"O": 0.57, "Si": 0.02, "Hf": 0.12, "In": 0.26, "La": 0.03}, "threshold_shift_V": 0.181, "largest_force_left_eV_per_angstrom": 0.115, "dopants": {"In": {"effective_coordination_number": 5.36, "oxygen_bond_angstrom": 2.167, "share_of_its_oxygens_on_Si": 0.25, "share_of_its_oxygens_on_Hf": 0.75}, "La": {"effective_coordination_number": 4.38, "oxygen_bond_angstrom": 2.349, "share_of_its_oxygens_on_Si": 0.38, "share_of_its_oxygens_on_Hf": 0.5}}, "Si_O_Si_bridges": 42, "oxygens_on_one_Si": 12, "O_O_bonds": 0}, "structure_from_the_learned_potentials": {"cell_angstrom": [10.5, 10.5, 29.0], "elements": "O Si O Si O O O O O O Si O Si O O O O Si O Si O O O Si O O Si O O O O Si Si Si O O Si O Si O O O O O O O Si Si Si O Si O Si Si O Si O O O O Si O Si Si O O O O O O Si O O Hf O O Hf Hf Hf Hf O Hf O O Hf O Hf Hf Hf Hf O Hf O O O Hf O O Hf Hf O O O O O O O O O O O Hf Hf O O O O O Hf O Hf Hf O Hf Hf O O O Hf O O O O O O O Hf O O O O O O O O In O In In La In O O La O O O In O O O O O In", "tags": "01110011101001001010010001100110000011100011000111010000011110111111101121121222211212222111122112211222212212121121222121121112222112111112121111111111111111111111", "positions_angstrom": [[3.092, 1.121, 7.529], [0.181, 7.406, 11.671], [5.417, 5.849, 9.582], [6.671, 9.9, 10.814], [2.183, 6.984, 5.738], [3.866, 6.94, 7.779], [1.943, 2.27, 9.508], [0.188, 6.618, 10.324], [3.795, 2.076, 11.578], [9.058, 6.115, 8.447], [1.722, 10.049, 11.234], [5.565, 9.463, 7.371], [1.804, 0.98, 8.495], [10.356, 4.248, 9.232], [3.583, 2.873, 5.715], [0.832, 9.074, 6.376], [8.808, 2.451, 10.635], [8.568, 6.41, 6.937], [1.877, 10.227, 9.592], [7.041, 9.083, 7.932], [3.903, 4.361, 8.012], [9.224, 7.185, 12.305], [1.005, 6.893, 8.05], [4.42, 4.039, 6.498], [9.868, 6.897, 6.047], [6.246, 5.202, 12.048], [8.703, 9.996, 16.565], [9.535, 0.22, 5.368], [8.294, 2.97, 7.998], [1.385, 1.116, 11.783], [2.861, 9.572, 12.244], [8.001, 0.454, 5.901], [0.483, 0.132, 6.103], [3.167, 1.306, 5.924], [6.786, 10.088, 5.163], [8.024, 4.979, 6.314], [2.49, 5.357, 11.696], [6.533, 2.13, 12.336], [5.358, 2.025, 11.113], [7.524, 7.674, 7.179], [7.779, 2.079, 5.722], [0.487, 0.898, 7.55], [7.146, 9.044, 9.515], [2.622, 1.417, 20.264], [7.997, 10.326, 7.43], [5.934, 3.531, 6.705], [3.774, 6.914, 6.134], [8.835, 3.577, 9.443], [2.228, 2.364, 11.107], [0.495, 8.981, 11.524], [7.532, 3.424, 6.646], [3.607, 5.38, 12.846], [3.947, 5.738, 8.885], [5.308, 9.598, 5.774], [4.627, 8.132, 5.422], [0.841, 7.464, 6.526], [4.285, 0.281, 5.356], [5.701, 0.659, 10.333], [5.867, 8.882, 11.712], [7.971, 0.148, 11.51], [8.19, 1.696, 11.964], [4.343, 5.45, 5.67], [0.035, 5.885, 8.958], [6.271, 4.811, 10.488], [7.793, 4.687, 10.003], [1.41, 6.49, 12.385], [1.831, 3.854, 11.635], [2.885, 5.747, 10.146], [4.873, 7.117, 14.444], [1.712, 0.873, 5.292], [8.587, 7.509, 13.762], [9.003, 2.019, 13.313], [3.786, 3.117, 21.83], [5.457, 5.35, 13.817], [10.325, 8.423, 19.243], [8.986, 8.363, 23.785], [3.817, 6.547, 19.743], [10.283, 3.112, 23.413], [2.372, 8.364, 22.312], [5.035, 3.112, 23.414], [6.507, 10.112, 22.022], [3.69, 10.281, 19.654], [2.309, 10.191, 18.184], [9.036, 6.612, 21.827], [9.256, 10.105, 19.795], [8.986, 1.365, 23.784], [10.283, 6.612, 23.412], [10.284, 10.111, 23.414], [7.62, 1.362, 22.309], [3.723, 3.175, 19.736], [4.716, 3.665, 14.754], [6.393, 1.209, 18.312], [5.012, 1.591, 19.636], [9.035, 10.111, 21.827], [3.737, 8.365, 23.788], [1.454, 5.016, 18.093], [5.227, 1.647, 16.73], [3.737, 4.869, 23.789], [2.371, 4.866, 22.313], [3.619, 3.117, 16.377], [5.435, 9.814, 18.6], [0.928, 4.863, 23.835], [3.737, 1.366, 23.787], [8.987, 4.864, 23.785], [1.258, 6.614, 22.024], [2.139, 8.513, 15.655], [9.037, 3.113, 21.826], [6.18, 8.362, 23.833], [10.346, 1.25, 19.492], [6.508, 3.112, 22.024], [9.837, 4.546, 15.33], [5.034, 10.112, 23.414], [9.09, 2.699, 15.282], [4.676, 3.943, 17.951], [6.179, 1.362, 23.835], [9.831, 2.556, 17.288], [1.258, 3.113, 22.025], [1.258, 10.114, 22.025], [7.621, 4.862, 22.309], [7.838, 1.301, 20.154], [2.37, 1.364, 22.313], [8.996, 6.151, 16.09], [7.849, 8.349, 20.094], [7.62, 8.363, 22.31], [6.378, 4.868, 18.737], [2.482, 4.917, 20.062], [9.921, 7.388, 14.734], [3.786, 10.114, 21.829], [5.034, 6.612, 23.413], [6.507, 6.612, 22.022], [3.787, 6.615, 21.829], [7.848, 4.792, 20.179], [5.432, 6.763, 18.565], [0.929, 8.363, 23.837], [7.364, 3.07, 18.274], [5.055, 4.812, 20.232], [9.084, 2.959, 19.391], [7.84, 8.902, 13.861], [7.903, 6.132, 17.861], [0.929, 1.362, 23.837], [2.278, 3.051, 18.196], [6.179, 4.861, 23.835], [8.098, 8.459, 16.558], [2.485, 6.732, 18.242], [5.583, 3.348, 10.23], [1.22, 8.454, 17.596], [4.995, 0.113, 14.313], [6.802, 8.261, 18.23], [1.037, 1.317, 17.641], [1.846, 6.486, 14.844], [5.807, 8.807, 13.712], [10.324, 10.066, 16.718], [0.259, 6.468, 17.076], [2.689, 10.374, 14.412], [7.621, 6.308, 14.416], [2.268, 1.693, 15.846], [2.374, 4.736, 16.23], [6.114, 1.774, 14.78], [7.321, 3.392, 15.194], [10.268, 4.702, 19.201], [8.079, 0.729, 15.702], [8.078, 10.378, 18.096], [3.08, 8.401, 20.206], [9.214, 6.554, 19.666]]}, "structure_after_r2SCAN": {"cell_angstrom": [10.5, 10.5, 29.0], "elements": "O Si O Si O O O O O O Si O Si O O O O Si O Si O O O Si O O Si O O O O Si Si Si O O Si O Si O O O O O O O Si Si Si O Si O Si Si O Si O O O O Si O Si Si O O O O O O Si O O Hf O O Hf Hf Hf Hf O Hf O O Hf O Hf Hf Hf Hf O Hf O O O Hf O O Hf Hf O O O O O O O O O O O Hf Hf O O O O O Hf O Hf Hf O Hf Hf O O O Hf O O O O O O O Hf O O O O O O O O In O In In La In O O La O O O In O O O O O In", "tags": "01110011101001001010010001100110000011100011000111010000011110111111101121121222211212222111122112211222212212121121222121121112222112111112121111111111111111111111", "positions_angstrom": [[3.092, 1.121, 7.529], [0.197, 7.361, 11.619], [5.429, 5.882, 9.556], [6.671, 9.954, 10.755], [2.183, 6.984, 5.738], [3.866, 6.94, 7.779], [1.907, 2.271, 9.504], [0.218, 6.445, 10.35], [3.821, 2.03, 11.507], [9.058, 6.115, 8.447], [1.755, 9.986, 11.184], [5.565, 9.463, 7.371], [1.804, 0.98, 8.495], [10.384, 4.213, 9.124], [3.583, 2.873, 5.715], [0.832, 9.074, 6.376], [8.863, 2.471, 10.598], [8.568, 6.41, 6.937], [1.937, 10.222, 9.565], [7.041, 9.083, 7.932], [3.903, 4.361, 8.012], [9.199, 7.246, 12.175], [1.005, 6.893, 8.05], [4.42, 4.039, 6.498], [9.868, 6.897, 6.047], [6.336, 5.208, 11.989], [8.524, 10.323, 16.357], [9.535, 0.22, 5.368], [8.294, 2.97, 7.998], [1.444, 1.071, 11.774], [2.839, 9.475, 12.237], [8.001, 0.454, 5.901], [0.483, 0.132, 6.103], [3.167, 1.306, 5.924], [6.786, 10.088, 5.163], [8.024, 4.979, 6.314], [2.533, 5.368, 11.676], [6.52, 2.154, 12.243], [5.372, 2.049, 11.006], [7.524, 7.674, 7.179], [7.779, 2.079, 5.722], [0.487, 0.898, 7.55], [7.168, 9.034, 9.512], [2.486, 1.75, 20.018], [7.997, 10.326, 7.43], [5.934, 3.531, 6.705], [3.774, 6.914, 6.134], [8.867, 3.581, 9.404], [2.251, 2.352, 11.086], [0.516, 8.924, 11.37], [7.532, 3.424, 6.646], [3.719, 5.532, 12.725], [3.947, 5.738, 8.885], [5.308, 9.598, 5.774], [4.627, 8.132, 5.422], [0.841, 7.464, 6.526], [4.285, 0.281, 5.356], [5.767, 0.729, 10.183], [5.758, 9.019, 11.64], [7.979, 0.202, 11.44], [8.186, 1.746, 11.903], [4.343, 5.45, 5.67], [0.045, 5.854, 8.922], [6.295, 4.835, 10.43], [7.813, 4.679, 9.955], [1.429, 6.485, 12.375], [1.908, 3.836, 11.664], [2.87, 5.727, 10.108], [4.909, 7.129, 14.438], [1.712, 0.873, 5.292], [8.544, 7.721, 13.578], [8.97, 2.161, 13.248], [3.655, 3.452, 21.586], [5.702, 5.348, 13.791], [10.235, 8.786, 19.044], [8.856, 8.698, 23.54], [3.68, 6.888, 19.492], [10.153, 3.447, 23.168], [2.241, 8.7, 22.068], [4.905, 3.448, 23.17], [6.376, 10.448, 21.778], [3.548, 10.61, 19.414], [2.164, 10.519, 17.953], [8.905, 6.947, 21.582], [9.147, 10.43, 19.567], [8.855, 1.7, 23.54], [10.152, 6.947, 23.168], [10.154, 10.447, 23.169], [7.49, 1.698, 22.065], [3.58, 3.5, 19.498], [4.542, 3.775, 14.515], [6.264, 1.528, 18.11], [4.873, 1.928, 19.406], [8.905, 10.447, 21.583], [3.607, 8.701, 23.544], [1.34, 5.352, 17.852], [5.07, 1.948, 16.539], [3.606, 5.204, 23.544], [2.24, 5.201, 22.069], [3.461, 3.396, 16.167], [5.295, 10.136, 18.386], [0.797, 5.198, 23.59], [3.606, 1.701, 23.543], [8.856, 5.199, 23.541], [1.128, 6.95, 21.779], [2.106, 8.875, 15.457], [8.906, 3.448, 21.582], [6.049, 8.697, 23.588], [10.215, 1.586, 19.288], [6.378, 3.447, 21.78], [9.621, 4.819, 15.306], [4.904, 10.447, 23.169], [8.857, 3.035, 15.13], [4.522, 4.28, 17.714], [6.048, 1.698, 23.591], [9.607, 2.789, 17.082], [1.127, 3.448, 21.781], [1.127, 10.45, 21.78], [7.491, 5.198, 22.065], [7.687, 1.647, 19.91], [2.24, 1.699, 22.069], [8.947, 6.531, 15.956], [7.732, 8.685, 19.868], [7.49, 8.698, 22.065], [6.234, 5.201, 18.524], [2.346, 5.267, 19.8], [9.827, 7.712, 14.594], [3.655, 10.449, 21.585], [4.904, 6.947, 23.168], [6.376, 6.947, 21.778], [3.656, 6.951, 21.584], [7.719, 5.109, 19.936], [5.291, 7.088, 18.328], [0.798, 8.698, 23.592], [7.209, 3.408, 18.002], [4.919, 5.142, 20.005], [8.928, 3.282, 19.15], [7.748, 9.089, 13.608], [7.76, 6.5, 17.674], [0.798, 1.697, 23.592], [2.119, 3.362, 17.97], [6.048, 5.197, 23.59], [7.892, 8.807, 16.315], [2.434, 7.049, 17.921], [5.554, 3.401, 10.17], [1.101, 8.778, 17.336], [4.895, 0.212, 14.214], [6.661, 8.582, 18.03], [0.873, 1.631, 17.429], [2.495, 6.849, 14.592], [5.718, 8.895, 13.639], [10.146, 10.389, 16.473], [0.082, 6.849, 17.065], [2.57, 10.716, 14.224], [7.571, 6.52, 14.242], [2.088, 2.011, 15.644], [2.254, 5.049, 15.992], [5.936, 1.948, 14.596], [7.07, 3.767, 14.759], [10.141, 4.985, 18.955], [7.823, 1.071, 15.544], [7.943, 10.691, 17.895], [2.933, 8.73, 19.955], [9.133, 6.886, 19.418]]}, "run_times": ["melt and quench of 2 cells with the learned potential PET-MAD, 64 runs (164 atoms): 2,007 to 5,425 s each on 4 vCPUs (AMD EPYC, Intel Xeon).", "r²SCAN relaxation, 127 runs (164 atoms): 134 to 1,088 s each on 16 vCPUs (AMD EPYC, Intel Xeon).", "HSE06 single point, 4 runs (164 atoms): 428 to 749 s each on 16 vCPUs (AMD EPYC)."]}